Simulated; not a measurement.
{"series": "Pb on Hf's site in different crystals", "what_changes": "the host, in order of its band gap", "about": "These values are gathered from the members' own records, and the series may have further members that aren't given here. A pair of members is compared in the methods that have both. The methods disagree on it if two put it in opposite orders, each by more than any stated margin, and it's otherwise too close to tell if one is within that margin. Signs are counted likewise. A percentage is null where the mean size is within the margin. Agreement between methods doesn't show that they're right.", "quantities": [{"quantity": "the acceptor level, at which it turns negative, in eV above the valence-band top", "methods_and_checks": ["Each member is one guest atom in a supercell at one k-point, corrected for the cell's size, and usually by a larger cell in r²SCAN, which in narrow gaps has four. With VASP its structures were searched for in PBEsol and relaxed in r²SCAN, with rVV10 where that is named. The hybrids HSE06 and DD-RSH-CAM, in our DFT code, start mainly from those and from each other's, and r²SCAN's levels are set against HSE06's band edges, so the three aren't independent. Spin–orbit coupling is left out. Where an element has several sites, members may be on different ones. A value that isn't settled is left out, and the members' own records have further doubts. On 104 measured levels r²SCAN was 14% of the gap off on average, which passed our mark. It missed on 3d metals on a site and in Ge. On 105 measured levels HSE06 was 13% of the gap off on average, which passed our mark. It missed on 3d metals on a site, on interstitials and in Ge. On 98 measured levels DD-RSH-CAM was 16% of the gap off on average, which passed our mark. It missed on 3d metals on a site, on interstitials, in Ge, on single acceptors, on interstitial hydrogen and on 3d metals. The tests of the method as it's run here weren't blind: the calculation, and our rules for which values count, were refined after results on those cases had been seen, though nothing was fitted to them. In earlier blind tests against measurement, all three passed our mark on hydrogen and missed it on single donors, and r²SCAN passed it on 3d metals and missed it on single acceptors. A level in the gap is never negative, so the tally of signs says nothing here."], "members": [{"member": "HfS2 (P-3m1)", "r²SCAN+rVV10": 0.8, "HSE06": 0.86, "DD-RSH-CAM": 1.04}, {"member": "HfZrO4 (Cmmm)", "note": "It is (0/−2) in r²SCAN and DD-RSH-CAM. It isn't settled in HSE06.", "r²SCAN": 2.81, "DD-RSH-CAM": 3.7}, {"member": "HfZrO4 (P-1)", "note": "It is (0/−2) in each method.", "r²SCAN": 3.03, "HSE06": 3.11, "DD-RSH-CAM": 3.83}, {"member": "HfZrO4 (P2_1)", "note": "It is (0/−2) in each method.", "r²SCAN": 2.98, "HSE06": 3.04, "DD-RSH-CAM": 3.71}, {"member": "HfO2 (P2_1/c)", "note": "It is (0/−2) in each method.", "r²SCAN": 3.05, "HSE06": 3.21, "DD-RSH-CAM": 3.96}, {"member": "HfO2 (Pca2_1)", "note": "It is (0/−2) in each method.", "r²SCAN": 3.0, "HSE06": 3.16, "DD-RSH-CAM": 3.86}, {"member": "HfSiO4 (I4_1/amd)", "r²SCAN": 3.54, "HSE06": 3.65, "DD-RSH-CAM": 4.7}], "agreement": {"margin": 0.05, "all methods": {"on_each_member's_sign": {"agree": 7, "disagree": 0}, "on_each_pair's_order": {"agree": 14, "disagree": 0, "too_close_to_tell": 6}}, "HSE06 against DD-RSH-CAM": {"on_each_member's_sign": {"agree": 6, "disagree": 0}, "on_each_pair's_order": {"agree": 13, "disagree": 0, "too_close_to_tell": 2}, "mean_difference": -0.678, "mean_absolute_difference_as_percent_of_the_mean_size": 19.3, "mean_absolute_difference_in_changes_between_members_as_percent_of_their_mean_size": 24.2}, "r²SCAN against DD-RSH-CAM": {"on_each_member's_sign": {"agree": 6, "disagree": 0}, "on_each_pair's_order": {"agree": 9, "disagree": 0, "too_close_to_tell": 6}, "mean_difference": -0.892, "mean_absolute_difference_as_percent_of_the_mean_size": 22.5, "mean_absolute_difference_in_changes_between_members_as_percent_of_their_mean_size": 43.4}}}, {"quantity": "formation energy from the elements at 0 K, with the Fermi level in mid-gap, in eV", "methods_and_checks": ["The guest comes from its element at 0 K, and any atom that it replaces returns to its own, so no compound limits their chemical potentials. The Fermi level is in the middle of HSE06's gap, and each method has its own lowest charge there. The elements have r²SCAN's structures and magnetic orders in each method, but for weak moments and moves worth under 0.05 eV, and any change that r²SCAN found in a larger supercell is added in each. Unless it's noted otherwise, the r²SCAN and rev-vdW-DF2 values are VASP's, shifted by our DFT code's difference from it on single points in r²SCAN. The HSE06 value comes from the same code and supercells as its levels, with no dispersion forces. The rev-vdW-DF2 value comes from single points in VASP on r²SCAN's structures and spins, at each charge within 0.5 eV of the lowest in r²SCAN. HSE06's and rev-vdW-DF2's formation energies haven't been checked against measurements."], "members": [{"member": "HfS2 (P-3m1)", "note": "The charge in mid-gap is −2 in r²SCAN+rVV10, −1 in HSE06, −2 in rev-vdW-DF2. HSE06's value rests on elemental Hf, and a hybrid is poorly suited to a metal with partly filled d bands.", "r²SCAN+rVV10": 5.62, "HSE06": 5.96, "rev-vdW-DF2": 5.03}, {"member": "HfZrO4 (Cmmm)", "note": "The shift of VASP's values is 0.28 eV downwards.", "r²SCAN": 8.65, "rev-vdW-DF2": 8.36}, {"member": "HfZrO4 (P-1)", "note": "HSE06's value rests on elemental Hf, and a hybrid is poorly suited to a metal with partly filled d bands. The shift of VASP's values is 0.28 eV downwards.", "r²SCAN": 8.96, "HSE06": 9.15, "rev-vdW-DF2": 8.64}, {"member": "HfZrO4 (P2_1)", "note": "The charge in mid-gap is 0 in r²SCAN, 0 in HSE06, −2 in rev-vdW-DF2. HSE06's value rests on elemental Hf, and a hybrid is poorly suited to a metal with partly filled d bands. The shift of VASP's values is 0.27 eV downwards.", "r²SCAN": 8.82, "HSE06": 9.02, "rev-vdW-DF2": 8.48}, {"member": "HfO2 (P2_1/c)", "note": "HSE06's value rests on elemental Hf, and a hybrid is poorly suited to a metal with partly filled d bands. The shift of VASP's values is 0.24 eV downwards.", "r²SCAN": 8.98, "HSE06": 9.19, "rev-vdW-DF2": 8.69}, {"member": "HfO2 (Pca2_1)", "r²SCAN": 8.96, "rev-vdW-DF2": 8.5}, {"member": "HfSiO4 (I4_1/amd)", "note": "The charge in mid-gap is −1 in r²SCAN, 0 in HSE06, −1 in rev-vdW-DF2. HSE06's value rests on elemental Hf, and a hybrid is poorly suited to a metal with partly filled d bands.", "r²SCAN": 9.48, "HSE06": 9.66, "rev-vdW-DF2": 9.23}], "agreement": {"margin": 0.1, "all methods": {"on_each_member's_sign": {"agree": 7, "disagree": 0}, "on_each_pair's_order": {"agree": 15, "disagree": 0, "too_close_to_tell": 4}}, "r²SCAN against rev-vdW-DF2": {"on_each_member's_sign": {"agree": 6, "disagree": 0}, "on_each_pair's_order": {"agree": 11, "disagree": 0, "too_close_to_tell": 4}, "mean_difference": 0.325, "mean_absolute_difference_as_percent_of_the_mean_size": 3.8, "mean_absolute_difference_in_changes_between_members_as_percent_of_their_mean_size": 24.0}, "HSE06 against rev-vdW-DF2": {"on_each_member's_sign": {"agree": 5, "disagree": 0}, "on_each_pair's_order": {"agree": 9, "disagree": 0, "too_close_to_tell": 1}, "mean_difference": 0.582, "mean_absolute_difference_as_percent_of_the_mean_size": 7.3, "mean_absolute_difference_in_changes_between_members_as_percent_of_their_mean_size": 12.1}}}]}